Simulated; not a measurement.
{"formula": "Pt3Te8", "space_group": "R-3", "property": "optical response and colour of a metal", "method": {"name": "r²SCAN+rVV10", "program": "dft", "known_error": "In our tests on 21 metals, its reflectance near 633 nm missed the measured one by 4 percentage points in the median, but by 19 to 28 in copper, TiN and AuAl₂, and in an earlier test by 38 in VN."}, "notes": ["The spectrum is that of independent particles, without local fields or spin–orbit coupling. The free electrons' damping isn't calculated, but taken as 0.1 eV. The transitions between bands are smeared by 0.1 eV, and their lifetimes, which would smooth peaks and dips, are left out.", "A reflectance is a flat surface's at normal incidence, and the colour is that of its mirror reflection in daylight. They and ε are means over polarisations. The film is free-standing and has that mean ε, and the sunlight is AM1.5G. The sphere is far smaller than the wavelength, and a value for a range is a mean over photon energy. The dip is the lowest clear local minimum from 390 to 750 nm, and its place is only rough.", "The lowest plasmon is taken as the first energy at which ε₁ rises through zero with an ε₂ under 2, or under 5 if that zero is sharp. The strongest peak of energy loss can lie far higher. Over 8 eV ε₁ often grazes zero, so the plasmon can be many eV wide, and another zero could have counted. Its energy hasn't been tested against measurement."], "structure": {"cell": {"a": 9.381, "c": 10.864}, "sites": [["Pt", "9d", 0.5, 0, 0.5], ["Te", "6c", 0, 0, 0.1382], ["Te", "18f", 0.0042, 0.2466, 0.6091]], "relaxed_in": "r²SCAN+rVV10", "starting_structure": "a calculated one from the Alexandria database"}, "values": {"unscreened_plasma_energy_of_free_electrons_eV": 3.96, "least_unscreened_plasma_energy_over_polarisations_eV": 3.59, "polarisation_of_plasmon_and_onset": "along c", "lowest_plasmon_eV": 18.27, "interband_onset_eV": null, "reflectance_percent": {"450 nm": 53, "550 nm": 53, "633 nm": 57, "650 nm": 58}, "permittivity_at_633_nm": {"ε1": -4.9, "ε2": 18}, "dip_in_reflectance": {"wavelength_nm": 520, "reflectance_percent": 52}, "interband_ε2": {"0.5 eV": 119, "0.75 eV": 51, "1 eV": 34, "1.25 eV": 28, "1.5 eV": 24, "2 eV": 18, "3 eV": 15, "5 eV": 5.4}, "plasmonic_quality_−ε1/ε2_at_633_nm": 0.26, "colour_CIELAB": {"L*": 78, "a*": 3, "b*": 0, "C*": 3}, "sunlight_absorbed_by_an_opaque_piece_percent": 38, "daylight_through_a_10_nm_film_percent": 25, "width_of_hyperbolic_range_eV": 0.0, "absorption_of_a_small_sphere_in_water_um2_per_um3": {"400 to 700 nm": 14, "700 to 1350 nm": 5.4}, "mean_interband_ε2_from_800_to_2500_nm": 44}, "ground_state": {"method": "r²SCAN+rVV10", "program": "dft", "energy_above_hull_meV_per_atom": 84, "magnetic_order": "none"}, "notes_on_the_results": {"notes": ["The DFT code found the electrons' ground state again for the spectrum, with its own PAW datasets, at the structure that an earlier build had relaxed. The spectrum's ε₁ includes, at each photon energy, the part from the empty bands above those that are summed, and from the atoms' cores where their datasets allow that.", "The free electrons' plasma energy is 3.96 eV (3.6 across c and 4.6 along c). The plasmon is given for light polarised along c, where the crystal conducts best. With the transitions between bands, the lowest plasmon lies at 18.27 eV, where that polarisation's ε₁ rises through zero and ε₂, with the free electrons' part, is 0.62.", "For light polarised along c, the ε₂ of the transitions between bands is already over 1 at 0.3 eV, the lowest energy that is looked at, so no onset is given. A clear window, in which it stays under 1 just above the plasmon, is looked for only where the plasmon lies under 5 eV.", "At 633 nm, by axis, ε is −0.71 + 16i across c and −13 + 24i along c. Depending on the polarisation, it reflects 51% across c and 68% along c, a contrast of 18 points by the unrounded values.", "The absorption of a small sphere of it in water has no strong, clear peak between 0.5 and 5 eV, but rises to 92 μm² per μm³ by 5 eV. The sphere's plasmon needs ε₁ near −3.5 and a small ε₂.", "From 2.04 eV to 3.20 eV, ε₁ is negative for one polarisation and positive for another. But to count as hyperbolic it has to be larger in size than ε₂ in both, and no such range is 0.05 eV wide. Within that stretch it comes nearest at 2.48 eV, where ε is 3.3 + 15i across c and −10 + 19i along c."]}, "run_times": {"this_property": ["r²SCAN+rVV10 single point with independent-particle optics (11 atoms, 250 k-points, 94 empty bands, k·p interpolation between the k-points): 1.8 min on 16 vCPUs (Intel Xeon)."]}}